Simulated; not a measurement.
{"formula": "Ba2ZrTiN4", "space_group": "P4mm", "property": "dielectric response", "method": {"name": "r²SCAN perturbation theory, at 0 K", "program": "dft"}, "notes": ["In our tests on crystals that have gaps under 1.5 eV and no Pb or Bi, the electronic permittivity was up to 40% off.", "The indices and the reflectance, at normal incidence, hold well below the gap and above the vibrations, and the polarisability is by Clausius and Mossotti's relation. A single permittivity is a mean over directions, and the single index and the reflectance follow from the mean electronic permittivity. The principal indices are listed lowest first, and the birefringence is their spread.", "Tensors have x along a and y in the plane of a and b, and a Born tensor is that of the atom at its site's listed position, with a row for each direction of the field. An element's sites are numbered in the structure's order.", "The listed frequencies are harmonic, at Γ and transverse, with each degenerate set given once. Stability away from Γ wasn't calculated.", "The static permittivity is for a cell that keeps its shape, so it leaves out any part from a piezoelectric strain.", "The remaining notes are on the crystal's structure and ground state.", "The gap in r²SCAN is typically 20 to 30% too narrow, by our tests."], "caution": "Some of these results are doubtful; see the notes after them.", "structure": {"cell": {"a": 4.066, "c": 8.283}, "sites": [["Ba", "1a", 0, 0, 0], ["Ba", "1b", 0.5, 0.5, 0.3191], ["Zr", "1a", 0, 0, 0.5948], ["Ti", "1b", 0.5, 0.5, 0.7635], ["N", "1a", 0, 0, 0.3531], ["N", "1b", 0.5, 0.5, 0.9816], ["N", "2c", 0.5, 0, 0.6924]], "relaxed_in": "r²SCAN", "starting_structure": "a calculated one from the Open Quantum Materials Database"}, "values": {"static_permittivity": 29.9, "electronic_permittivity": 7.16, "ionic_permittivity": 22.8, "refractive_index": 2.68, "principal_refractive_indices": [2.599, 2.715, 2.715], "birefringence": 0.115, "reflectance_below_the_gap": 0.208, "electronic_polarisability_Å3_per_formula_unit": 22.0, "static_permittivity_tensor": [[34.3, 0, 0], [0, 34.3, 0], [0, 0, 21.2]], "electronic_permittivity_tensor": [[7.37, 0, 0], [0, 7.37, 0], [0, 0, 6.76]], "born_charges_e": [{"site": "Ba1", "mean": 2.82, "tensor": [[2.74, 0, 0], [0, 2.74, 0], [0, 0, 2.99]]}, {"site": "Ba2", "mean": 2.89, "tensor": [[2.77, 0, 0], [0, 2.77, 0], [0, 0, 3.12]]}, {"site": "Zr", "mean": 4.13, "tensor": [[4.45, 0, 0], [0, 4.45, 0], [0, 0, 3.49]]}, {"site": "Ti", "mean": 4.17, "tensor": [[4.86, 0, 0], [0, 4.86, 0], [0, 0, 2.79]]}, {"site": "N1", "mean": -3.36, "tensor": [[-2.76, 0, 0], [0, -2.76, 0], [0, 0, -4.55]]}, {"site": "N2", "mean": -3.12, "tensor": [[-2.39, 0, 0], [0, -2.39, 0], [0, 0, -4.57]]}, {"site": "N3", "mean": -3.76, "tensor": [[-4.61, 0, 0], [0, -5.05, 0], [0, 0, -1.63]]}], "infrared_active_frequencies_cm-1": [79, 98, 114, 120, 195, 238, 267, 327, 357, 513, 596, 627, 779], "permittivity_that_each_adds": [0.39, 8.15, 1.45, 2.28, 0.53, 0.26, 0.09, 1.17, 7.32, 0.13, 0.15, 0.74, 0.11], "other_optical_frequencies_cm-1": [328], "highest_polar_longitudinal_frequency_cm-1": 820}, "ground_state": {"method": "r²SCAN", "program": "dft", "energy_above_hull_meV_per_atom": 8, "magnetic_order": "none"}, "notes_on_the_results": {"notes": ["The k-mesh may be coarse for the vibrations. It wasn't refined further, since a small error in their forces would change the static permittivity by under 4%.", "The least direct gap is only 1.19 eV in r²SCAN, whose gaps are usually too narrow, so the electronic permittivity and the figures that grow with it may be too large. In our tests r²SCAN's ε∞ was 7% above measurement in GaAs, but 29% in Cu₂O, whose band edge has d states.", "Of the 22.8 that the ions add to the mean permittivity, 8.15 comes from the vibration at 98 cm⁻¹ (kinetic energy 43% Ba, 34% Zr and 17% N), 7.32 from that at 357 cm⁻¹ (79% N and 18% Zr) and 2.28 from that at 120 cm⁻¹ (63% Ba, 15% N and 15% Zr). The lowest vibration that adds 0.1 or more is at 79 cm⁻¹ (95% Ba), and adds 0.39. The polar vibrations' mean frequency, weighted by what each adds and taken over inverse squares, is 134 cm⁻¹.", "The lowest optical vibration's kinetic energy is 95% Ba, and the highest one's 79% N and 19% Ti."], "on_the_method": {"known_error": "In our tests against measurements, in r²SCAN, electronic permittivities over 5, in transition metals' compounds, were typically 16% too high (12 crystals), and static ones from 20 to 40 were 16% off (20, mostly measured at room temperature)."}}, "run_times": {"this_property": ["r²SCAN DFPT Γ-point phonons, permittivity and Born charges with their ground state (8 atoms, 192 k-points, further k-points of its own for the field's response): 37 s on 16 vCPUs (Intel Xeon)."]}}